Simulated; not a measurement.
{"formula": "La4Ir2Ge", "space_group": "I-42d", "property": "Bader charges", "method": {"name": "r²SCAN, with Bader's analysis of the density", "program": "our DFT code", "known_error": "In our tests on over 100 crystals, our DFT code's and VASP's mean charges of an element differed by 0.01 e in the median, and by about 0.3 e at most, in perchlorates, where our DFT code's match a calculation with all the electrons."}, "notes": ["A Bader charge is not an oxidation state: in a salt it's usually smaller, and in an alloy it also counts how the atoms share the space.", "Our own script averages the atoms' charges, and gives any maximum of the density on a bond between two like atoms of a non-metal or metalloid to those atoms.", "Electrons between the atoms, as in an electride, count as an atom's unless the density has a maximum there.", "The values leave out spin–orbit coupling."], "values": {"mean_charges_e": {"La": 1.35, "Ir": -1.86, "Ge": -1.7}, "mean_basin_volumes_Å3": {"La": 23.2, "Ir": 32.5, "Ge": 32.8}}, "structure": {"cell": {"a": 9.262, "c": 8.891}, "sites": [["La", "16e", 0.0566, 0.1854, 0.323], ["Ir", "8d", 0.3836, 0.25, 0.125], ["Ge", "4a", 0, 0, 0]], "relaxed_in": "r²SCAN", "starting_structure": "a calculated one from the Alexandria database"}, "ground_state": {"method": "r²SCAN", "program": "our DFT code", "energy_above_hull_meV_per_atom": 66, "magnetic_order": "none"}, "run_times": {"this_property": ["Our DFT code, r²SCAN single point with Bader charges (14 atoms, 256 k-points): 91 s on 4 vCPUs (Intel Xeon)."]}}